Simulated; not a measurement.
{"property": "migration barrier of a dopant or an impurity", "host": "GeO2", "host_structure": "rutile", "guest": "P", "defect": "interstitial P", "charge": 5, "unpaired_electrons": 0, "choice_of_charge": "A rough first look in r²SCAN tried the charges +5, +3, +1 and −1. This one was taken as the lowest of those over part of the gap. It needn't be the stable one at a given Fermi level.", "definition": "The highest point of the lowest path that was found on which the guest can travel without end in at least one direction, counted from the defect's lowest form (a form is a relaxed local minimum), at a fixed charge and spin. As for diffusion in equilibrium, the path needn't pass through that form, though a guest that starts there has to get out of it first. The guest may take a host atom's site while that atom stays beside it (within 3.3 Å for the lowest form, unless the path has a lower one, and about 4.7 Å on the way, or 0.3 Å more in the larger cell). It leaves out the energy to form the defect, and any trapping at others.", "method": "Plane-wave PAW DFT in our DFT code, on the host's r²SCAN lattice, with the supercell fixed and all atoms free. Forms were relaxed from many starts and joined by climbing-image elastic bands, in r²SCAN at 420 eV, in 96 sites with one mean-value k-point. The search then went on from its low forms and hops in 288 sites with one mean-value k-point. In all it took 115 relaxations and 92 bands in r²SCAN. r²SCAN's barrier is from single points on the deciding structures, at 520 eV with 2×2×2 k-points. HSE06's adds to each of those the change from r²SCAN to HSE06 in the 96-site cell, where both relaxed the forms and the bands. HSE06 had no search of its own. The barrier has no spin polarisation. Single points at 420 eV, with the searches' k-points, then tested the lowest form and the highest saddle against r²SCAN's triplet and, if that lay under 2.5 eV above, against a start with opposite spins. Warnings about magnetism can come from those. A charged cell has a uniform background, and no correction, which would nearly cancel in a barrier. There is no zero-point, thermal, spin–orbit or added dispersion term.", "known_errors": "Against measured barriers of interstitials, r²SCAN missed 13 in covalent semiconductors, mostly silicon, by 0.11 eV on average (at worst 0.75 too low); 5 of H, Li and He in TiO₂, SnO₂ and In₂O₃ by 0.42 eV on average (at worst 1.15 too low); and 10 loosely measured ones, most in nitrides, by 0.43 eV on average (at worst 1.15 too low). HSE06 did about as well. None was of a halogen or in HfO₂, ZrO₂ or Al₂O₃, and a measured barrier can include trapping or be along a harder direction. The search can miss a lower form or path. A second one, with other random starts and twice the effort, moved 3 of 97 barriers by over 0.1 eV. VASP, on the same structures, came within 0.02 eV of 18 r²SCAN barriers of closed-shell defects in hosts with a gap, on average, and 0.11 at worst.", "doubts": ["Some of these results are doubtful; see the notes after them."], "migration_barrier_eV": {"r2SCAN": 1.69, "HSE06": 1.67}, "r2SCAN_barrier_is_for_travel": "along [0 0 1]", "directions": {"about": "These are r²SCAN's as relaxed, and those by extent count from form A. Directions and planes are in the conventional cell, and stand for their equivalents, which together may span more dimensions than one path does. All but the lowest had a lighter search, and so are upper bounds.", "r2SCAN_barriers_by_extent_of_travel_eV": {"along [0 0 1]": 1.69, "in all three dimensions": 2.54}}, "path": {"about": "Structures and energies here are r²SCAN's as relaxed, before the final single points, and energies count from form A. A letter stands for all of a form's copies by symmetry, and a hop may be taken either way. Up to five of the lowest forms are listed, with those on the path. Other atoms than those named may lie well off their sites.", "forms": {"A": {"r2SCAN_energy_eV": 0.0, "is": "P between the sites, with a displaced Ge atom 3.2 Å from it. Nearest to the guest are 4 O at 1.52 to 1.60 Å."}, "B": {"r2SCAN_energy_eV": 1.05, "is": "P 0.7 Å from a site of Ge, with a displaced Ge atom 2.8 Å from it. Nearest to the guest are 4 O at 1.53 to 1.62 Å."}, "C": {"r2SCAN_energy_eV": 1.1, "is": "P on a site of Ge, with a displaced Ge atom 2.8 Å from it. Nearest to the guest are 6 O at 1.64 to 1.90 Å."}, "D": {"r2SCAN_energy_eV": 1.16, "is": "P between the sites. Nearest to the guest are 6 O at 1.64 to 1.74 Å."}, "E": {"r2SCAN_energy_eV": 1.2, "is": "P 0.4 Å from a site of Ge, with a displaced Ge atom 2.6 Å from it. Nearest to the guest are 5 O at 1.55 to 1.79 Å."}, "F": {"r2SCAN_energy_eV": 1.51, "is": "P between the sites. Nearest to the guest are 4 O at 1.55 Å."}}, "hops": [{"hop": 1, "between": ["A", "D"], "largest_moves": "Ge by 1.4 Å and P by 0.8 Å", "r2SCAN_energies_along_it_eV": [0.0, 0.23, 0.86, 1.43, 1.16]}, {"hop": 2, "between": ["D", "F"], "largest_moves": "P by 0.7 Å", "r2SCAN_energies_along_it_eV": [1.16, 1.45, 1.69, 1.59, 1.51], "is_the_highest": true}], "a_sequence_of_hops_that_repeats": [1, 2, 2, 1], "at_the_highest_saddle": "Nearest to the guest are 4 O at 1.58 to 1.59 Å."}, "r2SCAN_as_relaxed_by_sites_in_the_supercell_eV": {"96": 1.29, "288": 1.69, "96, for the larger cell's form and saddle": 1.29}, "structures": {"about": "The cells are the host's r²SCAN ones. The atoms are those within 4.5 Å of the guest, in Å from it, as r²SCAN relaxed them. The saddle needn't lie beside the lowest form.", "space_group": "P4_2/mnm (136)", "conventional_cell_ang": [[4.41, 0.0, 0.0], [0.0, 4.41, 0.0], [0.0, 0.0, 2.87]], "supercell_ang": [[8.821, 8.821, 8.609], [8.821, -8.821, -8.609], [-8.821, 8.821, -8.609]], "lowest_form": ["P 0.00 0.00 0.00", "O -1.52 -0.05 0.00", "O 0.53 -0.58 1.32", "O 0.53 -0.58 -1.32", "O 0.83 1.37 0.00", "Ge 2.15 0.78 -1.53", "Ge 2.15 0.78 1.53", "O 2.78 -0.06 0.00", "O -1.20 2.08 1.42", "O -1.20 2.08 -1.42", "O 1.21 -2.78 0.00", "O -1.22 -2.44 1.42", "O -1.22 -2.44 -1.42", "Ge -2.63 0.80 -1.50", "Ge -2.63 0.80 1.50", "Ge -0.46 3.11 0.00", "Ge -0.47 -3.21 0.00", "O -1.66 -0.15 2.81", "O -1.66 -0.15 -2.81", "Ge -0.37 -1.54 2.86", "Ge -0.37 -1.54 -2.86", "O 1.07 1.55 2.82", "O 1.07 1.55 -2.82", "O -3.38 1.57 0.00", "O 2.78 -0.17 -2.89", "O 2.78 -0.17 2.89", "O 0.56 3.75 1.40", "O 0.56 3.75 -1.40", "O 1.06 -2.79 2.80", "O 1.06 -2.79 -2.80", "Ge -0.31 2.94 2.86", "Ge -0.31 2.94 -2.86", "O -3.85 -0.62 1.42", "O -3.85 -0.62 -1.42", "O 3.27 2.16 1.41", "O 3.27 2.16 -1.41", "O 3.30 -2.32 1.42", "O 3.30 -2.32 -1.42", "O 0.52 -0.64 -4.24", "O 0.52 -0.64 4.24", "O -3.45 -2.85 0.00", "Ge 4.22 -1.49 0.00", "Ge 2.06 -3.70 -1.46", "Ge 2.06 -3.70 1.46"], "highest_saddle": ["P 0.00 0.00 0.00", "O -1.27 0.84 0.40", "O 1.27 -0.84 0.40", "O -0.74 -1.10 -0.88", "O 0.74 1.10 -0.88", "O -0.78 -1.32 1.69", "O 0.78 1.32 1.69", "Ge -0.02 -2.63 0.48", "Ge 0.02 2.63 0.48", "Ge 2.53 -0.03 -1.14", "Ge -2.53 0.03 -1.14", "O -1.41 0.86 -2.43", "O 1.41 -0.86 -2.43", "Ge -2.37 -0.04 1.89", "Ge 2.37 0.04 1.89", "O -3.06 -0.84 0.37", "O 3.06 0.84 0.37", "O -0.84 3.04 -1.03", "O 0.84 -3.04 -1.03", "Ge 0.09 -2.27 -2.55", "Ge -0.09 2.27 -2.55", "O -1.36 0.81 3.21", "O 1.36 -0.81 3.21", "O 0.91 -3.10 1.88", "O -0.91 3.10 1.88", "O -1.45 -3.60 0.38", "O 1.45 3.60 0.38", "Ge 0.02 -2.18 3.28", "Ge -0.02 2.18 3.28", "O -3.60 1.42 -1.03", "O 3.60 -1.42 -1.03", "O -3.07 -0.92 -2.52", "O 3.07 0.92 -2.52", "O -0.80 -1.33 -3.87", "O 0.80 1.33 -3.87", "O -3.55 1.36 1.79", "O 3.55 -1.36 1.79", "O -1.35 -3.49 -2.43", "O 1.35 3.49 -2.43"]}, "notes_on_the_results": {"doubts": ["r²SCAN's barrier changed by +0.40 eV from the smaller supercell to the larger, so it may not be converged in the cell's size."]}, "warnings_in_any_run_including_those_set_aside": {"cutoff_below_recommended": "The cutoff of 420 eV is below the recommended 500 eV.", "lost_moment": "An atom or the cell lost its initial magnetic moment.", "neb_end_point": "The last end point is at least 1.507 eV higher than another geometry on the same side of the energy maximum, so the barrier from this end point is underestimated."}, "run_times": ["a first look at one charge, with several r²SCAN relaxations side by side, in our DFT code (97 atoms): 335 s on 16 vCPUs (AMD EPYC).", "a stretch of the search, which is many r²SCAN relaxations and elastic bands, in our DFT code, 4 runs (97 to 289 atoms): 792 to 7,344 s each on 16 vCPUs (AMD EPYC).", "r²SCAN single point, in our DFT code, 2 runs (97 atoms): 17 to 18 s each on 16 vCPUs (AMD EPYC).", "r²SCAN single point, at the higher cutoff and on the finer mesh, in our DFT code, 3 runs (289 atoms): 311 to 386 s each on 16 vCPUs (AMD EPYC).", "relaxations in r²SCAN and then in HSE06, in our DFT code (97 atoms): 79 s on 16 vCPUs (AMD EPYC).", "elastic bands in r²SCAN and then in HSE06, with their ends' relaxations, in our DFT code, 2 runs (97 atoms): 291 to 308 s each on 16 vCPUs (AMD EPYC).", "HSE06 single point, in our DFT code (97 atoms): 57 s on 16 vCPUs (AMD EPYC).", "r²SCAN single points that test a closed shell against spin-polarised states, in our DFT code, 3 runs (97 to 289 atoms): 63 to 269 s each on 16 vCPUs (AMD EPYC)."]}